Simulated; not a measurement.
{"formula": "Nb4V2Si5", "space_group": "Ibam", "property": "surface energy and work function", "of": {"face": "(0 1 0)", "termination": "half a plane of Si, with NbSi at 1.08 Å beneath it as cut"}, "method": {"name": "r²SCAN on a slab", "program": "dft", "known_error": "In our r²SCAN tests, work functions were 0.2 eV too low on average and up to 0.7 (37 faces of 16 crystals), and five elements' mean surface energies within 21% of measurement; compounds' are untested."}, "notes": ["The surface stress is rough: in our test on one face of a metal, it went from 0.8 to 1.9 N/m with the mesh and the thickness.", "The cut leaves half of one plane on each side, and a face that ends in a whole plane can have very different values.", "The cut breaks 30.6 Nb–Si (2.50 to 2.81 Å), 10.2 Nb–Nb (3.26 Å) and 5.1 Si–Si (2.56 Å) bonds per nm², for the two new faces together.", "The slab is bare and stoichiometric. A learned potential (PET-OMat) chose its cut and starting positions, from which r²SCAN relaxed it. A reconstruction may have been missed, and no other thickness was tried."], "structure": {"cell": {"a": 7.859, "b": 16.395, "c": 4.986}, "sites": [["Nb", "8j", 0.1143, 0.1436, 0], ["Nb", "8j", 0.2453, 0.4359, 0], ["V", "8g", 0, 0.3088, 0.25], ["Si", "4a", 0, 0, 0.25], ["Si", "8j", 0.0831, 0.5671, 0], ["Si", "8j", 0.2055, 0.7826, 0]], "relaxed_in": "r²SCAN", "starting_structure": "a calculated one from the Materials Project", "slab": {"atoms": 88, "thickness_A": 16.4, "surface_cell": {"a": 4.99, "b": 15.72, "gamma": 90.0}}}, "values": {"surface_energy_J_per_m2": 2.15, "work_function_eV": 4.29, "tensile_surface_stress_averaged_over_directions_N_per_m": 5.1, "outer_atoms_move_out_from_slab_middle_A": {"Si": -0.22}}, "ground_state": {"method": "r²SCAN", "program": "dft", "energy_above_hull_meV_per_atom": 0, "magnetic_order": "none"}, "notes_on_the_results": {"notes": ["Another cut of this face gives 2.17 J/m², as the mean of its two sides."]}, "run_times": {"this_property": ["The learned potential PET-OMat, first guess at the structure, which DFT may not use (22 atoms): 13 s on 4 vCPUs (AMD EPYC).", "The learned potential PET-OMat, screening and relaxations of candidate slabs, 3 runs (at most 112 atoms): from 39 s (1 face) to 5.5 min (15 faces) on 16 vCPUs, summing to 7.4 min.", "r²SCAN relaxation in a fixed cell, 4 runs (cell with vacuum): from 43 s (44 atoms, 40 k-points, 5 steps) to 1.9 min (66 atoms, 20 k-points, 8 steps) on 16 vCPUs (AMD EPYC), summing to 4.7 min.", "r²SCAN single point, 8 runs: from 48 s (44 atoms, 66 k-points, cell with vacuum) to 1.7 min (66 atoms, 42 k-points, cell with vacuum) on 16 vCPUs (AMD EPYC), summing to 8.9 min.", "Together these used 5.6 vCPU-hours.", "These runs were for 4 cuts of its faces together."]}}